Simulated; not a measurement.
{"property": "core-level binding energies and their shifts (XPS)", "surface": "bare TiN(100)", "species": "What this step leaves on the surface.", "step": "Further dissociation, on bare TiN(100): first WF₆ dissociates at its bond to F; and in this step the fragment gives F to the face", "equation": "WF₅* → WF₄* + F*", "notation": "A star marks what is bound to the surface.", "molecules": ["WF₆, tungsten hexafluoride"], "structure_from": "r²SCAN+rVV10 in our DFT code relaxed it, after a search with a learned potential. In that functional the step's energy is +0.38 eV, where a negative one is downhill. That doesn't show that the step occurs, and the product may have lower forms.", "series": ["Core levels after a step on several surfaces: first WF₆ dissociates at its bond to F; and in this step the fragment gives F to the face, changing the surface", "Core levels after a step on bare TiN(100): WF₆ loses one F after another, the first as it arrives from the gas, changing the number of ligands already lost"], "slab": "The slab was cut from the bulk crystal, with 4 atomic layers. The lowest 2 are held at the bulk's places. Here its cell has 52 Ti, 52 N, W and 6 F in all, on 1.16 nm², which makes 0.86 of the added species per nm².", "definition": "A binding energy is the energy that takes one electron out of that atom's core shell, with the other electrons relaxed and the nuclei held, as in the main line of an X-ray photoelectron spectrum (XPS). It counts from the Fermi level. For a shift from a gas, the clean face's work function is added. A shift is this line less the other, so that a positive one is a higher binding energy. Its initial-state part is the change in the depth of the shell's Kohn–Sham level without a hole, and its final-state part is the rest, which is negative where the hole is better screened. Satellites, multiplets and vibrations are left out.", "method": "Plane-wave PAW DFT in VASP 6.6.1, in r²SCAN, RPBE and PBEsol, all on that one structure, with a cutoff of 450 eV, real-space projectors, Gaussian smearing of 0.15 eV, a Γ-centred 3×3 mesh, and the Coulomb kernel cut off across the vacuum. The PAW files are Ti_sv, N_GW, W_sv_GW and F. Each energy is the difference of two self-consistent total energies, with and without the hole (ΔSCF). The hole is spherical and has no spin, and the rest of the core is frozen. The runs are spin-polarised, with a free moment. The electron goes to the Fermi level. Our own classical correction, for a charge and its mirror image with the calculated dipole, takes out the repulsion of the hole's periodic images. Charges are Bader's, from critic2, and count the hole's own. They're only a rough guide to a shift, since a hole makes its atom's basin swell, and the border between two atoms of one element moves easily. So a species' gain of Bader electrons overstates what the hole draws from the slab, most of all where its atom is bonded to the surface. A bond here is a distance within about 0.4 Å of the sum of two covalent radii.", "scale": "The calculation gives only differences, so each functional is made to match one measured line of each element, which no shift depends on: W 4f7/2 at 31.4 eV from the Fermi level in tungsten (as given by the X-Ray Data Booklet); F 1s at 694.31 eV in HF gas (as given by Beach, 1985); Ti 2p3/2 at 453.8 eV from the Fermi level in titanium (as given by the X-Ray Data Booklet); N 1s at 405.52 eV in NH3 gas (as given by Jana and Herbert, 2023).", "known_errors": "Our lab check was on faces of metals, clean and with atoms or small molecules. r²SCAN missed 19 measured shifts of the substrate's own top atoms by 0.07 eV on average, or 20% of their mean size (RPBE by 0.06 eV and PBEsol by 0.06 eV), and by 0.1 at most, and had the right sign in 15 of the 15 of 0.2 eV or more. It missed 34 binding energies by 0.20 eV on average, or 0.05% (RPBE by 0.26 eV and PBEsol by 0.27 eV), and by 0.7 at most. In a change of those from one species or surface to another it missed by 0.29 eV, or 23% of the changes' mean size. That met our own marks. It had no case like this one, with such a species on this sort of substrate, so these values' errors may be larger. A transition metal's own line in a compound is less sure: r²SCAN missed 6 measured shifts of Ti, Cr, Fe and Co between gases by 0.45 eV on average, or 18% (HSE06 by 0.30 eV). The scale of W and Ti is set in a metallic crystal, and carries over to other materials less well. On such scales r²SCAN's binding energies of gases were off from measurements by -0.1 to +0.1 eV for Sn, -1.2 to -0.3 eV for Ti, -1.1 to -0.3 eV for Cr, +0.3 to +0.4 eV for Fe and +0.2 to +0.9 eV for Co (at most 0.3%), and no other element was tested. A distance between such a line and another element's has that error too, and shifts between like compounds should be surer. On the molecules by which we chose the PAW files, r²SCAN's shifts differed on average from those of all-electron PySCF, whose whole core relaxes, by 0.07 eV for W (1%; 4 molecules; 0.03 eV in the final-state part alone), 0.03 eV for F (3%; 8 molecules; 0.01 eV in the final-state part alone), 0.09 eV for Ti (3%; 3 molecules; 0.10 eV in the final-state part alone) and 0.04 eV for N (1%; 8 molecules; 0.02 eV in the final-state part alone). In tests on Al, Cu or Ru, a line moved by 0.02 eV on average and 0.07 at most with the holes twice as far apart, at the same coverage (6 holes, in PBEsol); by 0.01 eV on average and 0.02 at most with a finer k-mesh (6 holes, in PBEsol); by 0.04 eV on average and 0.14 at most with a cutoff of 600 eV and exact projectors (6 holes, in r²SCAN). At the top of a tall species the holes' distance moved one by 0.11 eV. No thicker slab of a metal was tested. No shift of a surface species from a free molecule was checked against measurements, and such a one also has the error of the face's vacuum level. The lines are for this coverage, and include the field of the species in the other cells. In three PBEsol tests outside metals, a quarter of the coverage moved a line by 0.14 to 0.37 eV, or 14 to 27% of the species' change to the vacuum level. A line also depends on its structure: bonds 0.02 Å shorter moved one molecule's Hf 4f by 0.22 eV.", "substrate": {"about": "Its own lines are of a hole in a supercell of 128 atoms of the bulk crystal, at the slab's calculated lattice. The scales' crystals have lattices of their own, so even a pure metal's line can differ a little from the one that sets its scale.", "binding_energy_eV": {"Ti 2p3/2": {"r²SCAN": 454.73, "RPBE": 454.75, "PBEsol": 454.76}, "N 1s": {"r²SCAN": 397.22, "RPBE": 397.22, "PBEsol": 397.43}}, "clean_face's_work_function_eV": {"r²SCAN": 2.71, "RPBE": 2.63, "PBEsol": 2.91}, "work_function_with_the_species_in_r²SCAN_eV": 4.25}, "lines": [{"line": "W 4f7/2", "atom": "W1", "which_is": "W in F4W, bonded to 4 F, and to N and 2 Ti of the surface", "atoms_like_it_with_itself": 1, "bond_lengths_ang": {"F": [2.0, 2.0, 2.04, 2.06], "surface N": [1.98], "surface Ti": [2.58, 2.58]}, "height_over_the_clean_face's_outermost_heavy_atom_ang": 1.8, "binding_energy_eV": {"r²SCAN": 32.19, "RPBE": 32.23, "PBEsol": 32.26}, "shifts": [{"from": "free WF6's W bonded to 6 F", "eV": {"r²SCAN": -10.97, "RPBE": -10.32, "PBEsol": -10.02}, "initial-state_part_in_r²SCAN_eV": -6.38}], "in_r²SCAN": {"bader_charge_without_and_with_the_hole_e": [1.82, 1.5], "species'_gain_of_bader_electrons_with_the_hole": 1.22, "correction_for_the_hole's_images_already_included_eV": 0.0}}, {"line": "F 1s", "atom": "F2", "which_is": "F in F4W, bonded to W, and to Ti of the surface", "atoms_like_it_with_itself": 4, "bond_lengths_ang": {"W": [2.06], "surface Ti": [2.06]}, "height_over_the_clean_face's_outermost_heavy_atom_ang": 2.0, "binding_energy_eV": {"r²SCAN": 685.16, "RPBE": 685.08, "PBEsol": 685.17}, "shifts": [{"from": "free WF6's F bonded to W", "eV": {"r²SCAN": -5.53, "RPBE": -5.43, "PBEsol": -5.27}, "initial-state_part_in_r²SCAN_eV": -2.96}], "in_r²SCAN": {"bader_charge_without_and_with_the_hole_e": [-0.73, -0.03], "species'_gain_of_bader_electrons_with_the_hole": 0.65, "range_of_the_like_atoms'_initial-state_shifts_from_this_one_eV": [-0.09, 0.29], "correction_for_the_hole's_images_already_included_eV": -0.01}}, {"line": "F 1s", "atom": "F3", "which_is": "F, bonded to Ti of the surface", "atoms_like_it_with_itself": 2, "bond_lengths_ang": {"surface Ti": [1.79]}, "height_over_the_clean_face's_outermost_heavy_atom_ang": 2.0, "binding_energy_eV": {"r²SCAN": 683.96, "RPBE": 683.9, "PBEsol": 683.92}, "shifts": [{"from": "free WF6's F bonded to W", "eV": {"r²SCAN": -6.73, "RPBE": -6.61, "PBEsol": -6.51}, "initial-state_part_in_r²SCAN_eV": -4.09}], "in_r²SCAN": {"bader_charge_without_and_with_the_hole_e": [-0.66, 0.01], "species'_gain_of_bader_electrons_with_the_hole": 0.44, "range_of_the_like_atoms'_initial-state_shifts_from_this_one_eV": [0.0, 0.06], "correction_for_the_hole's_images_already_included_eV": -0.03}}, {"line": "Ti 2p3/2", "atom": "Ti4", "which_is": "surface Ti bonded to 5 N, and to F and W of the species", "atoms_like_it_with_itself": 2, "bond_lengths_ang": {"N": [2.12, 2.14, 2.16, 2.17, 2.18], "species F": [2.12], "species W": [2.58]}, "height_over_the_clean_face's_outermost_heavy_atom_ang": 0.1, "binding_energy_eV": {"r²SCAN": 454.77, "RPBE": 454.75, "PBEsol": 454.76}, "shifts": [{"from": "the substrate's own line", "eV": {"r²SCAN": 0.04, "RPBE": 0.0, "PBEsol": 0.0}, "initial-state_part_in_r²SCAN_eV": -0.08}], "in_r²SCAN": {"bader_charge_without_and_with_the_hole_e": [1.78, 1.43], "correction_for_the_hole's_images_already_included_eV": 0.0}}, {"line": "N 1s", "atom": "N5", "which_is": "surface N bonded to 5 Ti, and to W of the species", "atoms_like_it_with_itself": 1, "bond_lengths_ang": {"Ti": [1.98, 2.17, 2.17, 2.17, 2.18], "species W": [1.98]}, "height_over_the_clean_face's_outermost_heavy_atom_ang": -0.1, "binding_energy_eV": {"r²SCAN": 397.58, "RPBE": 397.64, "PBEsol": 397.86}, "shifts": [{"from": "the substrate's own line", "eV": {"r²SCAN": 0.36, "RPBE": 0.42, "PBEsol": 0.43}, "initial-state_part_in_r²SCAN_eV": 0.36}], "in_r²SCAN": {"bader_charge_without_and_with_the_hole_e": [-1.64, -1.41], "correction_for_the_hole's_images_already_included_eV": 0.0}}, {"line": "Ti 2p3/2", "atom": "Ti6", "which_is": "surface Ti bonded to 5 N, and to F of the species", "atoms_like_it_with_itself": 4, "bond_lengths_ang": {"N": [2.02, 2.08, 2.11, 2.15, 2.17], "species F": [2.06]}, "height_over_the_clean_face's_outermost_heavy_atom_ang": -0.1, "binding_energy_eV": {"r²SCAN": null, "RPBE": null, "PBEsol": null}, "in_r²SCAN": {"range_of_the_like_atoms'_initial-state_shifts_from_this_one_eV": [-0.06, 0.37]}}], "agreement_of_the_functionals": {"shifts_whose_sign_they_agree_on": 4, "shifts_whose_sign_they_disagree_on": 0, "other_shifts_within_0.1_eV_of_zero_in_one_or_more": 1, "their_mean_span": "0.31 eV, or 7% of the shifts' mean size"}, "clean_face's_top_atoms'_binding_energies_in_r²SCAN_eV": ["N bonded to 5 Ti, 0.0 Å deep: 396.83", "Ti bonded to 5 N, 0.2 Å deep: 454.80", "N bonded to 6 Ti, 2.2 Å deep: 397.44", "Ti bonded to 6 N, 2.2 Å deep: 454.55"], "structure": {"about": "In Å, with z along the outward normal. The atoms with lines are numbered, and the rest of the species and the slab's nearest atoms follow.", "cell_ang": [[10.77, 0.0, 0.0], [0.0, 10.77, 0.0], [0.0, 0.0, 19.0]], "atoms": ["W1 0.00 0.00 0.00", "F2 2.04 0.26 0.14", "F3 3.23 -3.95 0.15", "Ti4 -0.16 1.87 -1.76", "N5 0.35 -0.23 -1.94", "Ti6 2.46 0.27 -1.87", "F -1.92 -0.41 0.35", "F 0.55 -1.97 0.12", "F -0.99 -4.76 0.17", "F -0.35 1.94 0.35", "Ti 3.22 -3.92 -1.64", "Ti -0.99 -4.77 -1.62", "Ti 0.27 -0.18 -3.91", "N 4.44 0.64 -1.82", "Ti 0.72 -2.38 -1.88", "N 2.36 0.22 -3.95", "N 1.95 2.32 -1.87", "Ti -1.79 -0.55 -1.76", "N -2.24 1.50 -1.91", "N -0.56 3.98 -1.89", "N 2.79 -1.86 -1.88", "N -0.13 1.89 -3.94", "N -1.39 -2.69 -1.89", "N 0.70 -2.27 -3.95", "N 5.27 -3.50 -1.87", "N 3.61 4.77 -1.87", "Ti 4.42 0.64 -3.99", "N -3.04 5.61 -1.86", "Ti 4.03 2.73 -1.98", "Ti 4.84 -1.45 -1.98", "N -1.78 -0.60 -3.94", "N 1.11 -4.35 -1.87", "Ti 1.92 2.28 -3.98", "Ti -2.63 3.56 -1.98"]}, "run_times": ["the ground state of a slab in VASP, in PBEsol and then RPBE and then r²SCAN (111 atoms): 6,241 s on 16 vCPUs (Intel Xeon).", "a core hole of a slab in VASP, in PBEsol and then RPBE and then r²SCAN, 6 runs (111 atoms): 6,396 to 11,638 s each on 16 vCPUs (AMD EPYC, Intel Xeon)."]}